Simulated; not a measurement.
{"formula": "BeSnSb2", "space_group": "I-42d", "property": "phonon spectrum", "method": {"name": "harmonic phonons by finite displacements in r²SCAN+rVV10", "program": "The DFT code for the forces and phonopy 4.13 for the interpolation, with our own scripts for the force constants and sums", "known_error": "In our tests of r²SCAN on insulators without moments, the highest optical frequency at Γ, without any longitudinal shift, was typically 1.3% from the measured one (91 crystals) and the entropy at 298 K 1.2% (62), with nine in ten within about 6 and 4%, but one soft polar mode was 30% too low."}, "notes": ["The force constants are from frozen waves at 4 distinct wavevectors, on a superlattice that is at least 12 Å across.", "The LO–TO splitting is from Born charges and ε∞ found by perturbation theory with r²SCAN.", "The optical frequencies at Γ are without the shift of the longitudinal modes.", "The sums over the modes are given whether or not the crystal survives to each temperature, and leave out anharmonicity and thermal expansion.", "An instability between the calculated wavevectors could be missed, as could a weak one to a uniform strain.", "The Debye temperature is that of a Debye spectrum with the same mean frequency, and can lie far from the usual one, which rests on the sound waves.", "The dispersion's lines are in the reciprocal axes of the conventional cell, and run from Γ up to the wave that doubles the primitive cell. A point with * is interpolated, which is least sure for the lowest branches, and can make a real mode imaginary. At ζ = 0 the longitudinal modes have their shift for that direction.", "Wavevectors q are in the reciprocal axes of the conventional cell.", "The values leave out spin–orbit coupling.", "The remaining notes are on the crystal's structure and ground state.", "With spin–orbit coupling a gap in r²SCAN+rVV10 is usually too narrow, so it needn't be nearer the real one than the gap without."], "caution": "The crystal's structure or ground state is in some doubt; see the notes after the results.", "structure": {"cell": {"a": 6.054, "c": 12.141}, "sites": [["Be", "4a", 0, 0, 0], ["Sn", "4b", 0, 0, 0.5], ["Sb", "8d", 0.1978, 0.25, 0.125]], "relaxed_in": "r²SCAN+rVV10", "starting_structure": "a calculated one, made by putting other elements into a structure from the Materials Project or the Crystallography Open Database and relaxing it with the learned potential PET-OMat"}, "values": {"has_imaginary_modes": false, "highest_frequency_cm-1": 495, "optical_frequencies_at_gamma_cm-1": [59, 59, 87, 92, 96, 96, 136, 136, 155, 181, 182, 182, 184, 188, 188, 425, 425, 457, 457, 488, 492], "highest_longitudinal_frequency_at_gamma_cm-1": 495, "frequencies_at_zone_boundary_cm-1": {"q = (1/2, 1/2, 0)": [46, 46, 46, 46, 61, 61, 89, 89, 123, 123, 150, 150, 182, 182, 188, 188, 188, 188, 441, 441, 449, 449, 493, 493], "q = (0, 0, 1)": [47, 47, 54, 54, 64, 64, 79, 79, 107, 107, 154, 154, 184, 184, 185, 185, 192, 192, 435, 435, 455, 455, 492, 492], "q = (1/2, 0, 1/2)": [52, 58, 65, 69, 70, 76, 94, 98, 105, 118, 132, 137, 173, 177, 187, 189, 190, 194, 431, 440, 447, 453, 473, 480]}, "dispersion_cm-1": {"(ζ, 0, 0)": {"ζ = 0": [0, 0, 0, 59, 59, 87, 92, 96, 97, 136, 136, 155, 181, 182, 182, 184, 188, 190, 425, 426, 457, 458, 488, 492], "ζ = 1/4*": [30, 37, 49, 65, 67, 79, 84, 99, 101, 133, 135, 147, 176, 179, 185, 185, 191, 191, 427, 430, 454, 456, 480, 485], "ζ = 1/2*": [52, 57, 62, 66, 78, 83, 86, 97, 105, 125, 128, 136, 173, 177, 188, 189, 190, 193, 431, 440, 447, 453, 473, 479], "ζ = 3/4*": [54, 56, 59, 64, 64, 72, 81, 86, 111, 112, 141, 146, 179, 181, 187, 187, 192, 193, 434, 439, 450, 454, 483, 485], "ζ = 1": [47, 47, 54, 54, 64, 64, 79, 79, 107, 107, 154, 154, 184, 184, 185, 185, 192, 192, 435, 435, 455, 455, 492, 492]}, "(ζ, ζ, 0)": {"ζ = 0": [0, 0, 0, 59, 59, 87, 92, 96, 97, 136, 136, 155, 181, 182, 182, 184, 188, 190, 425, 426, 457, 458, 488, 492], "ζ = 1/8*": [18, 23, 39, 59, 67, 81, 86, 99, 100, 135, 136, 151, 179, 181, 184, 185, 188, 192, 426, 428, 456, 456, 484, 489], "ζ = 1/4*": [35, 47, 56, 64, 66, 76, 79, 95, 100, 138, 141, 142, 177, 180, 185, 187, 189, 192, 430, 434, 452, 455, 481, 486], "ζ = 3/8*": [46, 49, 55, 57, 59, 65, 78, 99, 108, 132, 145, 149, 178, 182, 186, 188, 189, 190, 435, 442, 447, 453, 487, 491], "ζ = 1/2": [46, 46, 46, 46, 61, 61, 89, 89, 123, 123, 150, 150, 182, 182, 188, 188, 188, 188, 441, 441, 449, 449, 493, 493]}, "(0, 0, ζ)": {"ζ = 0": [0, 0, 0, 59, 59, 87, 95, 96, 96, 136, 136, 155, 181, 182, 182, 186, 188, 188, 425, 425, 457, 457, 488, 495], "ζ = 1/4*": [15, 15, 27, 58, 58, 83, 92, 94, 94, 139, 139, 151, 182, 183, 183, 185, 188, 188, 427, 427, 456, 456, 488, 495], "ζ = 1/2*": [30, 30, 51, 57, 57, 74, 86, 88, 88, 140, 146, 146, 184, 184, 184, 185, 190, 190, 430, 430, 456, 456, 489, 494], "ζ = 3/4*": [42, 42, 54, 54, 64, 67, 82, 82, 89, 125, 152, 152, 184, 184, 184, 184, 191, 191, 433, 433, 455, 455, 491, 494], "ζ = 1": [47, 47, 54, 54, 64, 64, 79, 79, 107, 107, 154, 154, 184, 184, 185, 185, 192, 192, 435, 435, 455, 455, 492, 492]}}, "density_of_states": {"bin_width_cm-1": 25, "percent_of_modes": [0, 6, 17, 12, 4, 12, 1, 24, 0, 0, 0, 0, 0, 0, 0, 0, 0, 11, 6, 8]}, "mean_frequency_cm-1": 204, "mean_frequency_by_element_cm-1": {"Be": 442, "Sn": 131, "Sb": 122}, "debye_temperature_of_the_mean_frequency_K": 392, "widest_gap_cm-1": 231, "branch_groups": [{"branches": 12, "range_cm-1": [0, 155], "kinetic_energy_percent": {"Sb": 75, "Sn": 23}}, {"branches": 6, "range_cm-1": [173, 194], "kinetic_energy_percent": {"Sn": 54, "Sb": 46}}, {"branches": 4, "range_cm-1": [425, 458], "kinetic_energy_percent": {"Be": 96}}, {"branches": 2, "range_cm-1": [473, 495], "kinetic_energy_percent": {"Be": 96}}], "zero_point_energy_meV_per_atom": 38.0, "vibrational_free_energy_meV_per_atom": {"50 K": 37, "100 K": 32, "200 K": 12, "298 K": -19, "600 K": -153, "1000 K": -390}, "vibrational_entropy_J_per_K_mol_atoms": {"50 K": 5.2, "100 K": 13.3, "200 K": 25.5, "298 K": 34.0, "600 K": 50.4, "1000 K": 62.9}, "isochoric_heat_capacity_J_per_K_mol_atoms": {"50 K": 8.5, "100 K": 14.8, "200 K": 20.1, "298 K": 22.3, "600 K": 24.2, "1000 K": 24.7}, "isochoric_specific_heat_at_298_K_J_per_g_K": 0.24, "mean_on_site_force_constant_N_per_m": {"Be": 107, "Sn": 146, "Sb": 141}, "rms_displacement_along_one_axis_at_298_K_Å": {"Be": 0.109, "Sn": 0.101, "Sb": 0.098}, "rms_displacement_along_one_axis_at_0_K_Å": {"Be": 0.07, "Sn": 0.039, "Sb": 0.039}, "rms_displacement_by_axis_at_298_K_Å": {"Be": {"c": 0.107, "perpendicular to c": 0.11}, "Sn": {"c": 0.103, "perpendicular to c": 0.1}, "Sb": {"c": 0.097, "perpendicular to c": 0.098}}}, "ground_state": {"method": "r²SCAN+rVV10", "program": "dft", "energy_above_hull_meV_per_atom": 0, "magnetic_order": "none"}, "notes_on_the_results": {"notes": ["The zone's boundary is listed only where a wave doubles the cell. The softest mode there has 58% of its kinetic energy on Sb and 41% on Sn. Sn moves furthest.", "The remaining notes are on the crystal's structure and ground state.", "In r²SCAN+rVV10, a gap as narrow as this crystal's is often half the real one, or less."]}, "run_times": {"this_property": ["r²SCAN+rVV10 single point (8 atoms, 256 k-points): 15 s on 4 vCPUs (AMD EPYC).", "r²SCAN+rVV10 single point, 31 runs: from 11 s (8 atoms, 256 k-points) to 52 s (16 atoms, 128 k-points) on 16 vCPUs (AMD EPYC), summing to 13 min.", "r²SCAN DFPT permittivity and Born charges with their ground state (8 atoms, 200 k-points, further k-points of its own for the field's response): 6.0 min on 4 vCPUs (Intel Xeon Platinum 8375C).", "phonopy, phonon spectrum and thermal properties from given force constants (8 atoms): 3 s on 4 vCPUs (AMD EPYC).", "phonopy, phonon density of states from given force constants (8 atoms): 2 s on 4 vCPUs (AMD EPYC).", "phonopy, phonon dispersion from given force constants (8 atoms): 2 s on 4 vCPUs (AMD EPYC).", "Together these used 3.8 vCPU-hours."]}}